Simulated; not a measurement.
{"formula": "HgZnTe2", "space_group": "Pmc2_1", "property": "band gap under pressure", "method": {"name": "r²SCAN+rVV10, from cells of slightly less and more volume with the shape and atoms relaxed, at 0 K", "program": "dft", "known_error": "In our tests of r²SCAN on nine mostly stiff crystals without moments, the gap's dE/d ln V was on average 1.0 eV from the measured one and its dE/dP 7 meV per GPa, though a soft crystal's error per GPa can be many times that."}, "notes": ["The remaining notes are on the crystal's structure and ground state.", "The ground state's two gaps alone don't show whether spin–orbit coupling has inverted the bands.", "Without spin–orbit coupling, a narrow gap in r²SCAN+rVV10 of a compound of Sb, Te, Hg or Tl can be too wide as well as too narrow.", "With spin–orbit coupling a gap in r²SCAN+rVV10 is usually too narrow, unless the bands are inverted, so it needn't be nearer the real one than the gap without."], "caution": "Some of these results are doubtful; see the notes after them.", "values": {"gap_slope_with_pressure_meV_per_GPa": 71.9, "gap_slope_with_log_volume_eV": -3.38, "least_direct_gap_slope_with_log_volume_eV": -3.38, "hydrostatic_bulk_modulus_GPa": 47.1}, "structure": {"cell": {"a": 4.421, "b": 7.71, "c": 7.327}, "sites": [["Hg", "2a", 0, 0.1731, 0], ["Zn", "2b", 0.5, 0.3364, 0.4907], ["Te", "2a", 0, 0.1769, 0.3834], ["Te", "2b", 0.5, 0.3497, 0.8512]], "relaxed_in": "r²SCAN+rVV10", "starting_structure": "a calculated one from the Alexandria database"}, "ground_state": {"method": "r²SCAN+rVV10", "program": "dft", "energy_above_hull_meV_per_atom": 13, "band_gap_eV": 0.55, "band_gap_with_spin_orbit_eV": 0.33, "magnetic_order": "none"}, "notes_on_the_results": {"notes": ["With 2% less and more volume (steps of 0.02 in ln V), and the shape and atoms relaxed, the pressure changes by +0.99 and −0.90 GPa, which is a bulk modulus of 47.1 GPa. Each 1% of volume changes a by 0.37%, b by 0.34% and c by 0.29%.", "The r²SCAN+rVV10 gap changes by +68 meV when squeezed and by −67 meV when stretched, so dE/d ln V is −3.38 eV and dE/dP is 71.9 meV per GPa.", "The gap stays direct, so the least direct gap has nearly the same slope.", "Spin–orbit coupling may invert the bands, and these values, which leave it out, could then be far off.", "The remaining notes are on the crystal's structure and ground state.", "Another structure of this formula, one built by analogy in space group I-42d, lies 10 meV per atom below the crystal."]}, "run_times": {"this_property": ["r²SCAN+rVV10 relaxation in a fixed cell, 6 runs (8 atoms, 160 k-points): from 11 s (2 steps) to 20 s (5 steps) on 16 vCPUs (AMD EPYC), summing to 1.7 min.", "r²SCAN+rVV10 single point with band energies, 3 runs (8 atoms, 90 k-points, bands at 47 k-points): 18 to 27 s each on 4 vCPUs (AMD EPYC), summing to 71 s.", "Together these used 31 vCPU-minutes."]}}